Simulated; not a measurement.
{"formula": "C2H5Cl3O", "space_group": "Pca2_1", "property": "electric field gradients and quadrupole couplings", "method": {"name": "r²SCAN+rVV10", "program": "dft", "known_error": "In our tests on 74 crystals, 83 quadrupole couplings of various elements lay typically 10% from the measured ones, and within 25% four times in five, though small ones can be far off."}, "notes": ["The gradients are for atoms at rest. Vzz is the tensor's principal value of largest size. A coupling is the size of eQVzz/h, for the isotope's tabulated quadrupole moment Q (Stone, IAEA, INDC(NDS)-0833, 2021). A site's number counts its element's sites in the structure's order.", "Our tests had no ²H. Where water or a CH₃, NH₃ or NH₄ group turns, a measured coupling is an average, and can be far smaller.", "The remaining notes are on the crystal's structure and ground state.", "In a crystal of molecules, the gap in r²SCAN+rVV10 was typically 35 to 45% narrower than by G₀W₀ in our tests."], "caution": "Some of these results are doubtful; see the notes after them.", "values": {"sites": {"C1": {"Vzz_1e21_V_per_m2": -4.43, "asymmetry": 0.04}, "C2": {"Vzz_1e21_V_per_m2": 4.0, "asymmetry": 0.07}, "H1": {"Vzz_1e21_V_per_m2": 2.77, "asymmetry": 0.08, "isotope": "2H", "quadrupole_coupling_size_MHz": 0.192, "highest_NQR_line_MHz": 0.148}, "H2": {"Vzz_1e21_V_per_m2": 2.54, "asymmetry": 0.03, "isotope": "2H", "quadrupole_coupling_size_MHz": 0.176, "highest_NQR_line_MHz": 0.133}, "H3": {"Vzz_1e21_V_per_m2": 2.71, "asymmetry": 0.08, "isotope": "2H", "quadrupole_coupling_size_MHz": 0.187, "highest_NQR_line_MHz": 0.144}, "H4": {"Vzz_1e21_V_per_m2": 2.71, "asymmetry": 0.08, "isotope": "2H", "quadrupole_coupling_size_MHz": 0.187, "highest_NQR_line_MHz": 0.144}, "H5": {"Vzz_1e21_V_per_m2": 2.84, "asymmetry": 0.16, "isotope": "2H", "quadrupole_coupling_size_MHz": 0.196, "highest_NQR_line_MHz": 0.155}, "O": {"Vzz_1e21_V_per_m2": 15.3, "asymmetry": 0.96, "isotope": "17O", "quadrupole_coupling_size_MHz": 9.45, "highest_NQR_line_MHz": 2.52}, "Cl1": {"Vzz_1e21_V_per_m2": 38.2, "asymmetry": 0.02, "Vzz_axis": "towards a neighbouring C", "isotope": "35Cl", "quadrupole_coupling_size_MHz": 75.4, "highest_NQR_line_MHz": 37.7}, "Cl2": {"Vzz_1e21_V_per_m2": 38.4, "asymmetry": 0.02, "Vzz_axis": "towards a neighbouring C", "isotope": "35Cl", "quadrupole_coupling_size_MHz": 75.8, "highest_NQR_line_MHz": 37.9}, "Cl3": {"Vzz_1e21_V_per_m2": 37.6, "asymmetry": 0.03, "Vzz_axis": "towards a neighbouring C", "isotope": "35Cl", "quadrupole_coupling_size_MHz": 74.4, "highest_NQR_line_MHz": 37.2}}}, "structure": {"cell": {"a": 19.078, "b": 7.241, "c": 4.337}, "sites": [["C", "4a", 0.1129, 0.1993, 0], ["C", "4a", 0.1755, 0.7265, 0.2726], ["H", "4a", 0.155, 0.7002, 0.0423], ["H", "4a", 0.1372, 0.1371, 0.2012], ["H", "4a", 0.1316, 0.7273, 0.4348], ["H", "4a", 0.2113, 0.6145, 0.335], ["H", "4a", 0.2378, 0.9124, 0.4614], ["O", "4a", 0.2105, 0.9005, 0.2675], ["Cl", "4a", 0.0508, 0.366, 0.1204], ["Cl", "4a", 0.0721, 0.0213, 0.7867], ["Cl", "4a", 0.1807, 0.3022, 0.7779]], "relaxed_in": "r²SCAN+rVV10", "starting_structure": "a measured one from the Crystallography Open Database"}, "ground_state": {"method": "r²SCAN+rVV10", "program": "dft", "energy_above_hull_meV_per_atom": 239, "magnetic_order": "none"}, "notes_on_the_results": {"notes": ["By Löwdin's projections, Cl1's p orbital along the axis of Vzz holds 1.24 electrons, and the two across it 1.94 each on average; Cl2's p orbital along the axis of Vzz holds 1.24 electrons, and the two across it 1.94 each on average; Cl3's p orbital along the axis of Vzz holds 1.25 electrons, and the two across it 1.94 each on average. These counts move charge from anions to cations, so they compare only between sites with like neighbours, and to about 0.03 electron. In our tests such counts followed large changes of a gradient, but not always those of about 10%.", "Where the asymmetry is near 1, Vzz's sign and axis say little.", "The remaining notes are on the crystal's structure and ground state.", "Its volume ends 8% smaller and its cell's c ends 7% shorter than in the measured structure from which it began. The calculation leaves out thermal and zero-point expansion."]}, "run_times": {"this_property": ["r²SCAN+rVV10 single point with electric field gradients (44 atoms, 60 k-points): 20 s on 16 vCPUs (AMD EPYC).", "r²SCAN+rVV10 single point (44 atoms, 60 k-points): 28 s on 16 vCPUs (AMD EPYC).", "Together these used 13 vCPU-minutes."]}}